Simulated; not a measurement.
{"formula": "GdV0.75Ga0.25O3", "space_group": "Pnma", "property": "random alloy", "of": {"alloy": "GdV1-xGaxO3", "x": 0.25}, "method": {"name": "r²SCAN+U (U = 1 eV on V) on a special quasirandom cell of 80 atoms, at 0 K and without the entropy of mixing; the gap is HSE06's without spin–orbit coupling, from that cell's highest filled level to its lowest empty one", "program": "The DFT code, and icet 4.0 for the arrangement", "known_error": "In our tests on seven magnetic oxides of Ti or V, HSE06's gap was 0.9 to 2.2 eV wider than the measured one."}, "notes": ["The gap is that of one small arrangement, whose outermost levels may lie on a few atoms, so it can differ in a larger cell.", "In our tests two codes' mixing energies differed by up to 1.3 meV per atom, which here would be 0.03 eV in the interaction parameter.", "r²SCAN+U can choose the wrong magnetic order for an end member, or give one to a crystal that really has none.", "The cell holds only 4 Ga atoms, so it is a rough stand-in for a random alloy.", "The distances are means over each shared site's 6 nearest atoms."], "values": {"band_gap_eV": 2.49, "mixing_energy_meV_per_atom": 1.5, "interaction_parameter_eV_per_shared_site": 0.039, "formation_energy_eV_per_atom": -3.181, "net_spin_moment_μB_per_atom": 1.1, "mean_sizes_of_spin_moments_in_atomic_spheres_μB": {"Gd": 6.84, "V": 1.51}, "density_g_per_cm3": 7.56, "volume_Å3_per_atom": 11.46, "volume_above_vegards_law_percent": 0.0, "mean_nearest_neighbour_distances_Å": {"V–O": 2.02, "Ga–O": 2.0}}, "structure": {"cell": {"a": 5.665, "b": 7.593, "c": 5.329}, "sites": [["Gd", "4c", 0.0661, 0.25, 0.4827], [{"V": 0.75, "Ga": 0.25}, "4a", 0, 0, 0], ["O", "4c", 0.4654, 0.25, 0.6028], ["O", "8d", 0.1935, 0.5524, 0.6994]], "relaxed_in": "r²SCAN+U", "starting_structure": "one between the relaxed GdVO3 and GdGaO3, both begun in the structure of GdVO3, which is a calculated one from the Materials Project"}, "ground_state": {"method": "r²SCAN+U", "program": "dft", "energy_above_hull_meV_per_atom": 9}, "notes_on_the_results": {"notes": ["Among measured and predicted phases the hull is of GdVO3 (Pnma), Gd3Ga5O12 (Ia-3d) and Gd3GaO6 (Cmc2_1), and lies 8 meV per atom below the end members in this structure, from which the mixing energy is taken.", "The cell's spins were started in the ferrimagnetic order that was found for GdVO3, with its ions' orbitals filled as in the end members. Another cell, which was started in GdGaO3's order, gave a mixing energy of 3.6 meV per atom, at x = 0.25. No other start was tried, so a lower state may exist, and a real alloy's spins may be disordered. The mixing energy is taken from each end member's own lowest state, which for GdGaO3 is antiferromagnetic.", "Of its spins, 12 of the 12 on V ended against the net moment, and none had turned over.", "The structure is the supercell's average, in GdVO3's symmetry, and the atoms lie up to 0.05 Å from its sites. A learned potential took the relaxation's first steps, and DFT finished it.", "The formation energy is relative to ferromagnetic hcp Gd, V's fitted energy, α-Ga and O₂'s fitted energy."]}, "run_times": {"this_property": ["r²SCAN+U single point, 12 runs (20 atoms, spin-polarised): from 8 s (24 k-points, light settings) to 2.1 min (180 k-points) on 4 vCPUs, summing to 13 min.", "r²SCAN+U single point, 33 runs (spin-polarised, light settings): from 15 s to 1.8 min (both of those: 20 atoms, 90 k-points) on 16 vCPUs, summing to 22 min.", "r²SCAN+U search for the lowest filling of the orbitals, 2 runs (20 atoms, 18 k-points, spin-polarised, light settings): 48 s to 13 min each on 4 vCPUs (Intel Xeon).", "r²SCAN+U relaxation, 2 runs (20 atoms, spin-polarised): 80 s (36 k-points, 9 steps) and 5.1 min (180 k-points, 5 steps) on 4 vCPUs (Intel Xeon).", "r²SCAN+U relaxation (20 atoms, 90 k-points, spin-polarised, 4 steps): 23 s on 16 vCPUs (AMD EPYC).", "r²SCAN+U single point with band energies (20 atoms, 180 k-points, bands at 117 k-points, spin-polarised): 4 s on one H100 GPU.", "r²SCAN+U single point with band energies (20 atoms, 180 k-points, bands at 42 k-points, spin-polarised): 88 s on 4 vCPUs (Intel Xeon Platinum 8488C).", "The learned potential PET-OMat, first guess at the structure, which DFT may not use (20 atoms): 9 s on 4 vCPUs (AMD EPYC).", "r²SCAN single point, 12 runs (20 atoms, spin-polarised): from 22 s (36 k-points, light settings) to 30 s (54 k-points) on 4 vCPUs (Intel Xeon), summing to 5.1 min.", "r²SCAN single point, 12 runs (spin-polarised): from 6 s (40 atoms, 24 k-points, light settings) to 29 s (20 atoms, 200 k-points) on 16 vCPUs, summing to 2.4 min.", "r²SCAN relaxation, 3 runs (20 atoms, 36 k-points, spin-polarised): from 12 s (2 steps) to 22 s (6 steps) on 16 vCPUs (Intel Xeon), summing to 55 s.", "r²SCAN single point with band energies, 2 runs (20 atoms, 200 k-points, spin-polarised): 19 s (bands at 15 k-points) and 57 s (bands at 73 k-points) on 16 vCPUs.", "The learned potential PET-OMat, relaxations of the shaken end members, with the choice of their supercell (80 atoms): 25 s on 4 vCPUs (AMD EPYC).", "icet and the learned potential PET-OMat, search for a special quasirandom structure, and its relaxation to start DFT from (80 atoms): 34 s on 4 vCPUs (AMD EPYC).", "r²SCAN+U relaxation, with its SCF unconverged, 3 runs (80 atoms, 3×3×3 k-mesh, spin-polarised): 39 to 47 min each on 16 vCPUs, summing to 2.2 h.", "r²SCAN+U relaxation, unconverged, 3 runs (80 atoms, 3×3×3 k-mesh, spin-polarised, 6 steps): 3.4 to 4.4 h each on 32 vCPUs (Intel Xeon), summing to 12 h.", "r²SCAN+U relaxation, unconverged (80 atoms, 3×3×3 k-mesh, spin-polarised, 6 steps): 49 min on 16 vCPUs (Intel Xeon).", "r²SCAN+U relaxation, 2 runs (80 atoms, 3×3×3 k-mesh, spin-polarised): 9.1 min (5 steps) and 26 min (6 steps) on 16 vCPUs (Intel Xeon).", "r²SCAN+U single point, 2 runs (80 atoms, 48 k-points, spin-polarised): 7.4 to 9.3 min each on 16 vCPUs.", "r²SCAN+U single point with band energies, 3 runs (80 atoms, 48 k-points, spin-polarised): from 15 min to 22 min (both of those: bands at 60 k-points) on 16 vCPUs (Intel Xeon), summing to 58 min.", "HSE06 single point with band energies (80 atoms, 8 k-points, bands at 1 k-point, spin-polarised): 14 min on 32 vCPUs (Intel Xeon).", "Together these used 479 vCPU-hours and 4 s of an H100.", "Its runs, timed or not, include those on its pure end members."]}}